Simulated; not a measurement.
{"formula": "RbNpTiO5", "space_group": "C2/c", "property": "relaxed structure and formation energy", "method": {"name": "r²SCAN+U (U = 1 eV on Np and 1.4 eV on Ti)", "program": "dft", "known_error": "On 18 oxides and halides of Np and Pu in our tests, each left out of the fit of its elements' energies, it missed measured formation enthalpies by 0.04 eV per atom on average, but, partly against estimated enthalpies, it put some halides 0.05 to 0.27 too low."}, "notes": ["A learned potential took the relaxation's first steps, and DFT finished it. No distortion of lower symmetry was looked for, except any that an order of spins or orbitals brings, so the crystal may be unstable against one.", "The values with spin–orbit coupling rest on a further run, with no atom moved and the spins started along c. All the others leave it out.", "The hull is built from a list of measured and predicted phases of these elements, in the same method. Most of those were relaxed by a learned potential and then loosely by DFT, which in a few left the potential's cell as it was.", "The energies of the metals with a U, and of O₂, F₂ and Cl₂, each have a shift that is fitted to measured formation enthalpies.", "A label such as O1 counts that element's sites, in the structure's order.", "The formation energy is relative to bcc Rb, Np's fitted energy, Ti's fitted energy and O₂'s fitted energy.", "Our list of phases has no other structure of this formula, so none was compared.", "The moments on neptunium are the spins alone, without the orbital moment, which opposes the spin and is usually as large or larger. The real moments on neptunium, and their order, may be quite different, or they may vanish.", "Neptunium has no stable isotope, so this crystal is radioactive.", "The formation energy isn't corrected for spin–orbit coupling.", "In our tests on NpO₂ and PuO₂, the gap in r²SCAN+U was 0.9 to 1.4 eV too narrow (against the measured gaps in McCleskey et al., J. Appl. Phys. 113, 013515, 2013).", "r²SCAN+U can choose the wrong magnetic order, or give one to a crystal that really has none."], "caution": "Some of these results are doubtful; see the notes after them.", "values": {"formation_energy_eV_per_atom": -3.015, "energy_above_hull_meV_per_atom": 85, "band_gap_eV": 1.4, "gap_is_direct": true, "least_direct_gap_eV": 1.4, "density_g_per_cm3": 5.51, "volume_Å3_per_atom": 16.96, "magnetic_order": "ferromagnetic", "kind_of_order_is_decided_in_this_method": false, "net_moment_μB_per_formula_unit": 2.0, "band_gap_with_spin_orbit_eV": 1.31, "dimensions_of_bonding": 3, "is_polar": false, "nearest_neighbours_Å": {"Ti–O": 1.8, "Np–O": 2.08, "Rb–O": 2.75}, "neighbours": {"Rb": "7 O at 2.75 to 3.00 Å", "Np": "6 O (2 at 2.08, 2 at 2.12 and 2 at 2.25 Å) [NpO₆ octahedron, angles 84 to 96°]", "Ti": "4 O (2 at 1.80 and 2 at 1.87 Å) [TiO₄ tetrahedron, angles 105 to 112°]", "O1": "2 Np at 2.08 Å (147° apart) and 1 Rb at 2.75 Å", "O2": "1 Ti at 1.87 Å, 1 Np at 2.12 Å and 2 Rb at 2.87 and 3.00 Å", "O3": "1 Ti at 1.80 Å, 1 Np at 2.25 Å and 1 Rb at 2.85 Å"}, "shortest_distances_of_other_pairs_Å": {"Rb–Ti": 3.55, "Np–Ti": 3.64, "Rb–Np": 3.81, "Np–Np": 4.0}, "lowest_mixture_of_other_formulas": [{"formula": "Rb2Ti6O13", "space_group": "C2/m", "share_of_atoms": 0.438, "formation_energy_eV_per_atom": -3.162, "structure_is_from": "the Materials Project"}, {"formula": "Rb2Np2O7", "space_group": "Imma", "share_of_atoms": 0.229, "formation_energy_eV_per_atom": -2.801, "structure_is_by_analogy": true}, {"formula": "NpO2", "space_group": "Fm-3m", "share_of_atoms": 0.188, "formation_energy_eV_per_atom": -3.662, "structure_is_from": "the Materials Project"}, {"formula": "Rb2NpO4", "space_group": "I4/mmm", "share_of_atoms": 0.146, "formation_energy_eV_per_atom": -2.655, "structure_is_from": "the Materials Project"}], "energy_above_that_mixture_meV_per_atom": 85}, "structure": {"cell": {"a": 7.59, "b": 9.923, "c": 7.994, "beta": 115.62}, "sites": [["Rb", "4e", 0, 0.3357, 0.25], ["Np", "4a", 0, 0, 0], ["Ti", "4e", 0, 0.6933, 0.25], ["O", "4e", 0, 0.0588, 0.25], ["O", "8f", 0.0846, 0.1967, 0.6095], ["O", "8f", 0.1951, 0.4165, 0.895]], "relaxed_in": "r²SCAN+U (U = 1 eV on Np and 1.4 eV on Ti)", "before_relaxation": {"source": "a calculated one from the Alexandria database", "space_group": "C2/c", "cell": {"a": 7.599, "b": 9.984, "c": 8.058, "beta": 115.54}, "sites": [["Rb", "4e", 0, 0.3326, 0.25], ["Np", "4a", 0, 0, 0], ["Ti", "4e", 0, 0.6911, 0.25], ["O", "4e", 0, 0.0557, 0.25], ["O", "8f", 0.0804, 0.2004, 0.6077], ["O", "8f", 0.1995, 0.421, 0.8913]]}}, "notes_on_the_results": {"notes": ["The lowest orders that were compared lie within 1 meV per magnetic atom of each other, so in this method the crystal would order only below about 10 K, if at all, unless other pairs of spins couple more strongly.", "Through its 6 O, Np shares corners with 2 Np (Np–O–Np 147°) and 4 Ti. Through its 4 O, Ti shares corners with 4 Np. That count leaves out Rb.", "The magnetic order is undecided, since the lowest states are too close to rank with confidence.", "Occupations of the f and d shells' natural orbitals, out of 1 for each spin, with U = 1 eV on Np and 1.4 eV on Ti: Np, majority 1.00, 0.98, 0.33, 0.27, 0.14, 0.11, 0.08 and minority 0.20, 0.18, 0.13, 0.09, 0.07, 0.05, 0.00; Ti, 0.26, 0.25 × 2, 0.19, 0.18 in both spins. These 5f orbitals are found without spin–orbit coupling, which would mix them, so the real states are combinations of them.", "The electrons with a U may settle in several states, and this is the lowest that a search found in this cell.", "The band gap is direct, at Γ. Both edges of the gap belong to the majority spin."]}, "run_times": {"relaxation_and_ground_state": ["The learned potential PET-OMat, first guess at the structure, which DFT may not use (16 atoms): 10 s on 4 vCPUs (AMD EPYC).", "r²SCAN+U single point, 8 runs (16 atoms): from 14 s (36 k-points, light settings) to 1.7 min (36 k-points, spin-polarised) on 4 vCPUs (Intel Xeon), summing to 7.5 min.", "r²SCAN+U single point, 10 runs (spin-polarised): from 37 s (16 atoms, 36 k-points, light settings) to 98 s (16 atoms, 160 k-points) on 16 vCPUs (Intel Xeon), summing to 11 min.", "r²SCAN+U search for the lowest filling of the orbitals, 2 runs (16 atoms, 12 k-points, spin-polarised, light settings): 52 s to 2.1 min each on 4 vCPUs (Intel Xeon).", "r²SCAN+U relaxation (16 atoms, 36 k-points, spin-polarised, 10 steps): 2.6 min on 16 vCPUs (Intel Xeon).", "r²SCAN+U single point with band energies, 2 runs (16 atoms, 160 k-points, spin-polarised): 34 s (bands at 106 k-points) and 64 s (bands at 5 k-points) on 16 vCPUs.", "r²SCAN+U single point with band energies (16 atoms, 24 k-points, bands at 16 k-points, spin-polarised): 67 s on 4 vCPUs (Intel Xeon).", "r²SCAN+U+SOC single point with band energies (16 atoms, 24 k-points, bands at 16 k-points): 1.8 min on 16 vCPUs (Intel Xeon).", "Together these used 5.4 vCPU-hours."]}}